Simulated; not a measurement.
{"formula": "Ta2NiRh", "space_group": "I4/mmm", "property": "optical response and colour of a metal", "method": {"name": "r²SCAN", "program": "dft", "known_error": "In our tests on 21 metals, its reflectance near 633 nm missed the measured one by 4 percentage points in the median, but by 19 to 28 in copper, TiN and AuAl₂, and in an earlier test by 38 in VN."}, "notes": ["The spectrum is that of independent particles, without local fields or spin–orbit coupling. The free electrons' damping isn't calculated, but taken as 0.1 eV. The transitions between bands are smeared by 0.1 eV, and their lifetimes, which would smooth peaks and dips, are left out.", "A reflectance is a flat surface's at normal incidence, and the colour is that of its mirror reflection in daylight. They and ε are means over polarisations. The film is free-standing and has that mean ε, and the sunlight is AM1.5G. The sphere is far smaller than the wavelength, and a value for a range is a mean over photon energy.", "The lowest plasmon is taken as the first energy at which ε₁ rises through zero with an ε₂ under 2, or under 5 if that zero is sharp. The strongest peak of energy loss can lie far higher. Over 8 eV ε₁ often grazes zero, so the plasmon can be many eV wide, and another zero could have counted. Its energy hasn't been tested against measurement."], "structure": {"cell": {"a": 3.928, "c": 7.698}, "sites": [["Ta", "4d", 0, 0.5, 0.25], ["Ni", "2a", 0, 0, 0], ["Rh", "2b", 0, 0, 0.5]], "relaxed_in": "r²SCAN", "starting_structure": "a calculated one from the Alexandria database"}, "values": {"unscreened_plasma_energy_of_free_electrons_eV": 6.28, "least_unscreened_plasma_energy_over_polarisations_eV": 6.12, "polarisation_of_plasmon_and_onset": "none, as they are those of the mean ε", "lowest_plasmon_eV": 15.47, "interband_onset_eV": null, "reflectance_percent": {"450 nm": 55, "550 nm": 65, "633 nm": 64, "650 nm": 64}, "permittivity_at_633_nm": {"ε1": -8.5, "ε2": 30}, "interband_ε2": {"0.5 eV": 71, "0.75 eV": 40, "1 eV": 36, "1.25 eV": 34, "1.5 eV": 36, "2 eV": 29, "3 eV": 15, "5 eV": 12}, "plasmonic_quality_−ε1/ε2_at_633_nm": 0.29, "colour_CIELAB": {"L*": 84, "a*": -2, "b*": 7, "C*": 8}, "sunlight_absorbed_by_an_opaque_piece_percent": 34, "daylight_through_a_10_nm_film_percent": 17, "width_of_hyperbolic_range_eV": 0.0, "absorption_of_a_small_sphere_in_water_um2_per_um3": {"400 to 700 nm": 13, "700 to 1350 nm": 4.2}, "mean_interband_ε2_from_800_to_2500_nm": 40}, "ground_state": {"method": "r²SCAN", "program": "dft", "energy_above_hull_meV_per_atom": 94, "magnetic_order": "none"}, "notes_on_the_results": {"notes": ["The free electrons' plasma energy is 6.28 eV (6.1 across c and 6.6 along c). With the transitions between bands, the lowest plasmon lies at 15.47 eV, where the mean ε₁ rises through zero and ε₂, with the free electrons' part, is 1.4.", "The mean ε₂ of the transitions between bands is already over 1 at 0.3 eV, the lowest energy that is looked at, so no onset is given. A clear window, in which it stays under 1 just above the plasmon, is looked for only where the plasmon lies under 5 eV.", "At 633 nm, by axis, ε is −14 + 34i across c and 2.7 + 21i along c. Depending on the polarisation, it reflects 70% across c and 52% along c, a contrast of 17 points by the unrounded values.", "The absorption of a small sphere of it in water has no strong, clear peak between 0.5 and 5 eV, but rises to 43 μm² per μm³ by 5 eV. The sphere's plasmon needs ε₁ near −3.5 and a small ε₂.", "From 2.86 eV to 4.00 eV, ε₁ is negative for one polarisation and positive for another, and that is the widest of several such stretches. But to count as hyperbolic it has to be larger in size than ε₂ in both, and no such range is 0.05 eV wide. Within that stretch it comes nearest at 3.20 eV, where ε is −3.4 + 15i across c and 1.7 + 14i along c."]}, "run_times": {"this_property": ["r²SCAN single point with independent-particle optics (4 atoms, 972 k-points, 486-point k-mesh for the optics, 71 bands, k·p interpolation between the k-points): 41 s on 4 vCPUs (Intel Xeon)."]}}